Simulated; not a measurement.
{"formula": "SrYSb", "space_group": "I4/mmm", "property": "a calculation that gave no result", "of": {"calculation": "magnetocrystalline anisotropy", "settings": {"functional": "r2SCAN", "self-consistent": false}}, "method": {"name": "magnetocrystalline anisotropy, for the crystal as relaxed in r²SCAN+rVV10", "program": "dft"}, "notes": ["The remaining notes are on the crystal's structure and ground state.", "r²SCAN+rVV10 can give a metal moments that are too large, or that the real one lacks, and can choose the wrong order."], "caution": "The crystal's structure or ground state is in some doubt; see the notes after the results.", "structure": {"cell": {"a": 4.805, "c": 17.223}, "sites": [["Sr", "4e", 0, 0, 0.1748], ["Y", "4c", 0, 0.5, 0], ["Sb", "4e", 0, 0, 0.3724]], "relaxed_in": "r²SCAN+rVV10", "starting_structure": "a calculated one from the Alexandria database"}, "ground_state": {"method": "r²SCAN+rVV10", "program": "dft", "energy_above_hull_meV_per_atom": 29, "magnetic_order": "ferromagnetic", "kind_of_order_is_decided_in_this_method": false}, "notes_on_the_results": {"notes": ["The anisotropy is not settled, since the spins' response to spin–orbit coupling could not be solved.", "The remaining notes are on the crystal's structure and ground state.", "The magnetic order is undecided, since the lowest states are too close to rank with confidence."]}, "run_times": {"this_calculation": ["r²SCAN single point with force-theorem magnetic anisotropy, stopped by an error (6 atoms, 243 k-points, spin-polarised): 21 s on 16 vCPUs (AMD EPYC)."]}}